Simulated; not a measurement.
{"formula": "Sr12MgAu5", "space_group": "Immm", "property": "magnetic ground state among collinear orders", "method": {"name": "r²SCAN", "program": "dft", "known_error": "On metals with no moment on V to Ni or in an f shell in our tests, it told rightly whether a magnet has a net moment or is an antiferromagnet in 4 of 7, gave moments to 7 of 18 that have no magnetic order, and made weak magnets' moments several times too large. Its competing phases and elements may have used any of our builds. Put on one zero, their energies agreed within 0.13 meV per atom in nine of ten, but about one magnetic run in fifty ended in another state."}, "notes": ["The moments are spins alone, and a site's is that within a sphere whose radius is about 0.4 of its atom's shortest bond.", "A label such as Au1 counts that element's sites, in the structure's order.", "The values with spin–orbit coupling rest on a further run, with no atom moved and the spins started along c. All the others leave it out.", "The polarisation is averaged over about 0.1 eV.", "r²SCAN can give a metal moments that are too large, or that the real one lacks, and can choose the wrong order."], "caution": "Some of these results are doubtful; see the notes after them.", "values": {"magnetic_order": "ferromagnetic", "kind_of_order_is_decided_in_this_method": false, "net_moment_μB_per_formula_unit": 0.2, "magnetisation_T": 0.003, "site_moments_μB": {"Mg": 0.13, "Au1": -0.03}, "spin_polarisation_at_fermi_level_percent": 13, "with_spin_orbit": {"net_spin_moment_μB_per_formula_unit": 0.44}, "without_it_on_the_same_k_points": {"net_spin_moment_μB_per_formula_unit": 0.07}, "list_of_orders": [{"order": "parallel spins", "energy_meV_per_magnetic_atom": 0}, {"order": "no moments", "energy_meV_per_magnetic_atom": 34}]}, "structure": {"cell": {"a": 10.397, "b": 11.111, "c": 11.772}, "sites": [["Sr", "8l", 0, 0.1837, 0.2756], ["Sr", "8m", 0.3154, 0, 0.1635], ["Sr", "8n", 0.2133, 0.3262, 0], ["Mg", "2a", 0, 0, 0], ["Au", "2c", 0.5, 0.5, 0], ["Au", "4h", 0, 0.3376, 0.5], ["Au", "4j", 0.5, 0, 0.3745]], "relaxed_in": "r²SCAN", "starting_structure": "a calculated one from the Alexandria database"}, "ground_state": {"method": "r²SCAN", "program": "dft", "energy_above_hull_meV_per_atom": 44}, "notes_on_the_results": {"notes": ["By their coarse meshes of k-points, the list's energies can be several meV off.", "The magnetic order is undecided, since no order with opposed spins was tried. The values are for parallel spins.", "This is the lowest state found from two collinear starts. The list's distances and energies, per Mg, are from rougher runs with fewer k-points, on the structure relaxed from parallel spins. With the two compared states relaxed and with the full k-points, the best other state lies 21 meV per Mg higher."]}}